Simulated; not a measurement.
{"formula": "TmAl2", "space_group": "Fd-3m", "property": "surface energy and work function", "of": {"face": "(1 1 1)", "terminations": ["half a plane of Tm, with Al at 0.56 Å beneath it as cut", "half a plane of Tm, with 3 Al at 1.68 Å beneath it as cut"]}, "method": {"name": "r²SCAN on a slab", "program": "our DFT code", "known_error": "In our r²SCAN tests, work functions were 0.2 eV too low on average and up to 0.7 (37 faces of 16 crystals), and five elements' mean surface energies within 21% of measurement; compounds' are untested."}, "notes": ["The surface stress is rough: in our test on one face of a metal, it went from 0.8 to 1.9 N/m with the mesh and the thickness.", "The cut leaves half of one plane on each side, and a face that ends in a whole plane can have very different values.", "The cut breaks 34.5 Tm–Al (3.22 Å), 11.5 Al–Al (2.74 Å) and 7.7 Tm–Tm (3.36 Å) bonds per nm², for the two new faces together.", "The slab's two sides differ, so its energy and stress are their means, and any pair of numbers is in the order of the terminations.", "The slab is bare and stoichiometric. A learned potential (PET-OMat) chose its cut and starting positions, from which r²SCAN relaxed it, with its middle held. A reconstruction may have been missed, and no other thickness was tried.", "The remaining notes are on the crystal's structure and ground state.", "Tm is calculated as trivalent, with its 4f electrons held in the core, so their moment and levels are left out. Its PAW file is pslibrary's, regenerated with an added f projector that was set by agreement with VASP."], "caution": "The crystal's structure or ground state is in some doubt; see the notes after the results.", "values": {"mean_surface_energy_J_per_m2": 1.54, "work_function_eV": [3.67, 2.76], "mean_tensile_surface_stress_averaged_over_directions_N_per_m": 1.6, "outer_atoms_move_out_from_slab_middle_A": [{"Tm": -0.13}, {"Tm": -0.25}]}, "structure": {"origin_choice": 2, "cell": {"a": 7.756}, "sites": [["Tm", "8a", 0.125, 0.125, 0.125], ["Al", "16d", 0.5, 0.5, 0.5]], "relaxed_in": "r²SCAN", "starting_structure": "a calculated one from the Materials Project", "slab": {"atoms": 36, "thickness_A": 13.4, "surface_cell": {"a": 5.48, "b": 9.5, "gamma": 90.0}}}, "ground_state": {"method": "r²SCAN", "program": "our DFT code", "energy_above_hull_meV_per_atom": 0, "magnetic_order_without_4f_moments": "none"}, "notes_on_the_results": {"notes": ["Another cut of this face gives 1.43 J/m², as the mean of its two sides.", "The remaining notes are on the crystal's structure and ground state.", "Learned potentials relaxed some other structures of this formula and put them higher, and DFT didn't calculate them, so one may still be lower."]}, "run_times": {"this_property": ["The learned potential PET-OMat, first guess at the structure, which DFT may not use (6 atoms): 8 s on 4 vCPUs (AMD EPYC).", "The learned potential PET-OMat, screening and relaxations of candidate slabs, 3 runs (at most 112 atoms): from 28 s (1 face) to 75 s (7 faces) on 16 vCPUs, summing to 2.3 min.", "Our DFT code, r²SCAN relaxation in a fixed cell, 7 runs (cell with vacuum): from 9 s (18 atoms, 49 k-points, 4 steps) to 40 s (36 atoms, 28 k-points, 4 steps) on 16 vCPUs (AMD EPYC), summing to 3.4 min.", "Our DFT code, r²SCAN single point, 10 runs: from 13 s (18 atoms, 100 k-points, cell with vacuum) to 71 s (36 atoms, 60 k-points, cell with vacuum) on 16 vCPUs, summing to 5.5 min.", "Our DFT code, r²SCAN single point, 3 runs (6 atoms): from 34 s (1,500 k-points) to 67 s (1,680 k-points) on 4 vCPUs (AMD EPYC), summing to 2.3 min.", "Together these used 3.1 vCPU-hours.", "These runs were for 7 cuts of its faces together."]}}